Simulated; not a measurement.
{"formula": "Zr3Rh2In3", "space_group": "P-62m", "property": "electric field gradients and quadrupole couplings", "method": {"name": "r²SCAN", "program": "dft", "known_error": "In our tests on 74 crystals, 83 quadrupole couplings of various elements lay typically 10% from the measured ones, and within 25% four times in five, though small ones can be far off."}, "notes": ["The gradients are for atoms at rest. Vzz is the tensor's principal value of largest size. A coupling is the size of eQVzz/h, for the isotope's tabulated quadrupole moment Q (Stone, IAEA, INDC(NDS)-0833, 2021).", "Spin–orbit coupling is left out, which can move the gradients at and beside In. In our tests it moved some heavy elements' by next to nothing, and Bi's in Bi₂Se₃ by over half."], "caution": "Some of these results are doubtful; see the notes after them.", "values": {"sites": {"Zr": {"Vzz_1e21_V_per_m2": 7.8, "asymmetry": 0.14, "isotope": "91Zr", "quadrupole_coupling_size_MHz": 33.2, "highest_NQR_line_MHz": 9.92}, "Rh": {"Vzz_1e21_V_per_m2": 11.4, "asymmetry": 0.0}, "In": {"Vzz_1e21_V_per_m2": -10.2, "asymmetry": 0.58, "Vzz_axis": "at right angles to c", "isotope": "115In", "quadrupole_coupling_size_MHz": 191, "highest_NQR_line_MHz": 31.0}}}, "structure": {"cell": {"a": 7.439, "c": 3.344}, "sites": [["Zr", "3f", 0.4235, 0, 0], ["Rh", "2d", "1/3", "2/3", 0.5], ["In", "3g", 0.7673, 0, 0.5]], "relaxed_in": "r²SCAN", "starting_structure": "a calculated one, made by putting other elements into a structure from the Materials Project or the Crystallography Open Database and relaxing it with the learned potential PET-OMat"}, "ground_state": {"method": "r²SCAN", "program": "dft", "energy_above_hull_meV_per_atom": 0, "magnetic_order": "none"}, "notes_on_the_results": {"notes": ["By Löwdin's projections, In's p orbital along the axis of Vzz holds 0.92 electrons, and the two across it 0.74 each on average. These counts move charge from anions to cations, so they compare only between sites with like neighbours, and to about 0.03 electron. In our tests an imbalance of under 0.2 electron followed the gradient poorly.", "At Zr and Rh, a coarser mesh of k-points may change the gradient by up to a quarter, or by 0.04 × 10²¹ V/m² where it is small."]}, "run_times": {"this_property": ["r²SCAN single point with electric field gradients (8 atoms, 2,904 k-points): 14 s on 16 vCPUs (AMD EPYC).", "r²SCAN single point with electric field gradients (8 atoms, 1,539 k-points): 30 s on 4 vCPUs (AMD EPYC).", "r²SCAN single point (8 atoms, 735 k-points): 21 s on 4 vCPUs (AMD EPYC).", "Together these used 7.1 vCPU-minutes."]}}